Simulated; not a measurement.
{"formula": "AgPd(CO3)2", "space_group": "P-1", "property": "band gap", "method": {"name": "HSE06, without phonons or spin–orbit coupling", "program": "dft", "known_error": "In our one test on a magnet of a 4d or 5d metal HSE06's gap was about 2 eV wider than the measured one, and in 44 magnetic insulators of 3d metals it missed by 0.7 eV on average."}, "notes": ["Whether the gap is direct is judged in the zone of the magnetic cell, which is twice as large as the crystal's primitive cell and folds its bands.", "The remaining notes are on the crystal's structure and ground state.", "r²SCAN can choose the wrong magnetic order, or give one to a crystal that really has none."], "caution": "The crystal's structure or ground state is in some doubt; see the notes after the results.", "structure": {"cell": {"a": 4.706, "b": 4.871, "c": 6.176, "alpha": 90.59, "beta": 111.68, "gamma": 118.52}, "sites": [["Ag", "1a", 0, 0, 0], ["Pd", "1g", 0, 0.5, 0.5], ["C", "2i", 0.4827, 0.2512, 0.7128], ["O", "2i", 0.2176, 0.2694, 0.7149], ["O", "2i", 0.2491, 0.4922, 0.2918], ["O", "2i", 0.4815, 0.9921, 0.7298]], "relaxed_in": "r²SCAN", "starting_structure": "a calculated one from the Alexandria database"}, "values": {"band_gap_eV": 1.82, "gap_type": "indirect", "least_direct_gap_eV": 1.89, "sizes_of_the_largest_moments_within_atomic_spheres_μB": {"Pd": 0.61}}, "ground_state": {"method": "r²SCAN", "program": "dft", "energy_above_hull_meV_per_atom": 34, "band_gap_eV": 0.7, "magnetic_order": "antiferromagnetic", "kind_of_order_is_decided_in_this_method": false}, "notes_on_the_results": {"notes": ["The remaining notes are on the crystal's structure and ground state.", "The crystal's relaxation began in space group R-3 with 10 atoms in the primitive cell, and didn't keep that symmetry.", "The magnetic order is undecided, since the lowest states are too close to rank with confidence."]}, "run_times": {"this_property": ["HSE06 single point with band energies (20 atoms, 45 k-points, bands at 10 k-points, spin-polarised): 45 s on 16 vCPUs (AMD EPYC)."]}}